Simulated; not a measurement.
{"fragment": "CH2C(C)CH2", "formula": "C4H4", "face": "Al₃Ta(110)", "about": "Part of a network of reactions for the thermal atomic layer deposition of Al3Ta on itself. The slab was cut from the crystal at rev-vdW-DF2's lattice (a = 3.846, c = 8.550 Å), and is 8.1 Å thick, with its lowest 57% of atoms held and Al outermost. In rev-vdW-DF2 it had the lowest surface energy of 23 endings of 9 low-index faces that aren't polar, each in its smallest cell, at chemical potentials midway between those of the film's equilibria with its two neighbouring solids. In rev-vdW-DF2's tests of this slab with Cl, CO and an adatom, a finer k-mesh than the energies' moved an energy of adsorption by up to 0.01 eV (0.7%), a wider cell (where the site was the same) by 0.01 eV (0.6%), and more held layers by 0.04 eV (2.3%), where the percentages are of those energies' mean size.", "method": "Plane-wave PAW DFT. rev-vdW-DF2 made the structures and vibrations, from starts that learned potentials proposed, and r²SCAN+rVV10, optB88-vdW and RPBE are single points on those structures. optB88-vdW is close kin to rev-vdW-DF2, so their agreement shows little, and RPBE has no dispersion, so it binds large fragments too weakly. A star marks what is adsorbed. Each fragment is alone in its cell on a clean face, where a film that grows is crowded and rough. Energies are electronic, with no zero-point energy unless they say so. The slab is Al66Ta18, with its lowest 48 atoms held, in a cell of 1.40 nm² by 25 Å, with a dipole correction. Its k-mesh is 2×2 shifted for structures and 3×3 for energies, which are extrapolated from a Gaussian smearing of 0.2 eV. Each energy had a search for lower electronic states. rev-vdW-DF2's also tested for a magnet, and the other methods have spin only where it found one. Free molecules and solids were relaxed in rev-vdW-DF2 too, in cells and meshes of their own, and each method has one cutoff for them and the slab. Atoms count as bonded within 1.22 times the sum of their covalent radii plus 0.1 Å, and hollows of different stacking aren't told apart. Wavenumbers are with the slab held still, so by the reduced mass the stretch of a bond to one of its atoms is too low, by up to about half where that atom is much the lighter.", "search": "The learned potential PET-MAD relaxed 112 starts, which were made by docking it at random sites. It then tried 64 changes to the lowest. Another learned potential relaxed 144 more starts. DFT relaxed 2 of the proposed structures.", "known_errors": ["Against 9 binding energies of H, O and small molecules on Ru, Rh and Ir, derived from measurements, the mean absolute error was 0.33 eV (29% of the mean size) in rev-vdW-DF2, 0.49 (43%) in r²SCAN+rVV10, 0.33 (29%) in optB88-vdW and 0.29 (25%) in RPBE. In rev-vdW-DF2, all of them were too strong. RPBE's error is mostly that of NH₃ and two alkanes, which it binds too weakly or not at all. In rev-vdW-DF2, 7 differences between them of over 0.2 eV (0.61 on average) were 25% off, and 100% had the right sign. So rev-vdW-DF2 missed our pass mark (0.2 eV and 25%, with differences under 50% off and 85% right in sign). Trends between faces are barely tested. No measured case had a halogen, a precursor or a large ligand, or was on Mo or a compound.", "A random 75 early fragments were searched again, about three times as hard and from another seed. In rev-vdW-DF2 that found a state over 0.1 eV lower (3% of a mean formation energy) in 6 of them, by at most 0.8 eV. The larger ones among them had had about 50 to 65 starts on PET-MAD, where later ones have 112."], "first_starts_that_became_something_else_on_PET-MAD": {"cyclo[C(CH2)CCH2]*": 9, "cyclo[C(C)CH2CH2]*": 1}, "formation_energy_eV": {"reaction": "4 CH4(g) → CH2C(C)CH2* + 6 H2(g)", "rev-vdW-DF2": 4.46, "r²SCAN+rVV10": 5.12, "optB88-vdW": 4.37, "RPBE": 5.75, "range": "1.38 eV, 28% of their mean size (0.75 eV without RPBE)", "signs": "agree"}, "in_rev-vdW-DF2": {"bonded": "C to 2 Al and 1 Ta; C to 1 Al (×2)", "bonds_to_the_slab_Å": {"C1–Al(s)": [1.97, 1.98], "C1–Ta(s)": [2.4], "C3–Al(s)": [2.07], "C6–Al(s)": [2.07]}, "own_bonds_Å": {"C1–C2": 1.42, "C2–C3": 1.48, "C3–H4": 1.1, "C3–H5": 1.1, "C2–C6": 1.48, "C6–H7": 1.1, "C6–H8": 1.1}, "bader_charge_e": -2.75, "bader_charges_e": {"C1": -1.61, "C2": -0.03, "C3": -0.57, "H4": 0.01, "H5": 0.0, "C6": -0.57, "H7": 0.0, "H8": 0.01}, "work_function_eV": {"clean": 4.01, "with_it": 4.15}, "d_band_centre_of_the_bonded_atoms_when_clean_eV": 0.47, "largest_move_of_a_slab_atom_Å": 0.22, "poses_and_their_eV_above_it_on_the_structures_mesh": [["C to 2 Al and 1 Ta; C to 1 Al (×2)", 0.0], ["C to 3 Al and 1 Ta; C to 1 Al (×3)", 0.43]], "structure_Å": "C1 0.00 0.00 0.88; C2 0.00 -1.23 1.59; C3 1.24 -1.97 1.93; H4 1.14 -2.60 2.83; H5 2.12 -1.33 2.00; C6 -1.24 -1.97 1.93; H7 -2.13 -1.32 1.99; H8 -1.14 -2.60 2.83; Ta(s) 0.00 -0.98 -1.31; Al(s) -1.46 1.10 0.13; Al(s) 1.46 1.10 0.13; Al(s) 1.43 -3.06 0.19; Al(s) -1.43 -3.06 0.18"}, "run_times": ["a search for a fragment's poses with the learned potential PET-MAD (92 atoms): 348 s on 16 vCPUs (AMD EPYC).", "relaxations with a learned potential, and not DFT (92 atoms): 16 s on one shared H100.", "rev-vdW-DF2 relaxation of a slab, 3 runs (84 to 92 atoms): 35 to 113 s each on 16 vCPUs (AMD EPYC, Intel Xeon).", "rev-vdW-DF2 single point on a slab, with a search for lower electronic states, 3 runs (84 to 92 atoms): 18 to 240 s each on 16 vCPUs (AMD EPYC).", "r²SCAN+rVV10 single point on a slab, with a search for lower electronic states, 2 runs (84 to 92 atoms): 126 to 246 s each on 16 vCPUs (AMD EPYC).", "optB88-vdW single point on a slab, with a search for lower electronic states, 2 runs (84 to 92 atoms): 29 to 141 s each on 16 vCPUs (AMD EPYC, Intel Xeon).", "RPBE single point on a slab, with a search for lower electronic states, 2 runs (84 to 92 atoms): 28 to 96 s each on 16 vCPUs (AMD EPYC, Intel Xeon).", "rev-vdW-DF2 force constants of an adsorbate by finite differences in the DFT code, 2 runs (92 atoms): 322 to 355 s each on 16 vCPUs (AMD EPYC)."]}